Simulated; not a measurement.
{"formula": "Ca2ZnSn3", "space_group": "P6_3/mmc", "property": "Mössbauer parameters", "of": {"nucleus": "119Sn"}, "method": {"name": "r²SCAN", "program": "dft", "known_error": "In our tests its isomer shifts missed 27 measured ones by 0.12 mm/s on average, and its splittings were typically a quarter off, and too large for tin(II)."}, "notes": ["The parameters are for atoms at rest. Velocities are for the γ ray of 23.87 keV. The splitting has the sign of eQVzz, for the excited level's tabulated quadrupole moment Q of −132 mb (Stone, IAEA, INDC(NDS)-0833, 2021). A site's number counts its element's sites in the structure's order.", "The isomer shift is against CaSnO₃ or SnO₂, from the density at the nucleus by a straight line that is fitted to the measured shifts of 27 sites. How well it ranks similar crystals hasn't been tested.", "Spin–orbit coupling is left out, which can move the gradients at and beside Sn. In our tests it moved some heavy elements' by next to nothing, and Bi's in Bi₂Se₃ by over half."], "structure": {"cell": {"a": 4.53, "c": 18.634}, "sites": [["Ca", "4e", 0, 0, 0.1376], ["Zn", "2c", "1/3", "2/3", 0.25], ["Sn", "2d", "1/3", "2/3", 0.75], ["Sn", "4f", "1/3", "2/3", 0.0339]], "relaxed_in": "r²SCAN", "starting_structure": "a calculated one, made by putting other elements into a structure from the Materials Project or the Crystallography Open Database and relaxing it with the learned potential PET-OMat"}, "values": {"sites": {"Sn1": {"isomer_shift_mm_per_s": 1.68, "quadrupole_splitting_mm_per_s": 0.36, "Vzz_1e21_V_per_m2": -4.36, "asymmetry": 0, "Vzz_axis": "along c"}, "Sn2": {"isomer_shift_mm_per_s": 2.14, "quadrupole_splitting_mm_per_s": 0.26, "Vzz_1e21_V_per_m2": -3.14, "asymmetry": 0, "Vzz_axis": "along c"}}, "mean_isomer_shift_mm_per_s": 1.99}, "ground_state": {"method": "r²SCAN", "program": "dft", "energy_above_hull_meV_per_atom": 32, "magnetic_order": "none"}, "notes_on_the_results": {"notes": ["By Löwdin's projections, Sn1's valence shell holds 1.51 s and 3.89 p electrons, of which the p orbital along the axis of Vzz holds 1.36 electrons, and the two across it 1.26 each on average; Sn2's valence shell holds 1.45 s and 2.88 p electrons, of which the p orbital along the axis of Vzz holds 1.05 electrons, and the two across it 0.92 each on average. These counts move charge from anions to cations, so they compare only between sites with like neighbours, and to about 0.03 electron. In our tests an imbalance of under 0.2 electron followed the gradient poorly. In a few test crystals an s electron was worth about +3.6 mm/s of shift, and a p electron −0.4."]}, "run_times": {"this_property": ["r²SCAN single point with electric field gradients (12 atoms, 784 k-points): 12 s on 16 vCPUs (AMD EPYC).", "r²SCAN single point with electric field gradients (12 atoms, 363 k-points): 18 s on 4 vCPUs (AMD EPYC).", "r²SCAN single point (12 atoms, 363 k-points): 24 s on 4 vCPUs (AMD EPYC).", "Together these used 6.0 vCPU-minutes."]}}